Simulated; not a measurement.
{"formula": "MnS", "space_group": "Fm-3m", "property": "relaxed structure and ground state", "method": {"name": "OFR2", "program": "VASP 6.6.1", "in_general": "The crystal is relaxed with density functional theory in VASP, a plane-wave PAW code, using OFR2, a meta-GGA functional that takes the density's Laplacian in place of the orbitals' kinetic energy, with spin. DFT starts from a learned potential's guess (PET-MAD or PET-OMat) where that lies near the starting structure, and from the starting structure too where the guess goes far. A few collinear magnetic orders are tried wherever a moment survives, and the relaxation keeps the starting symmetry unless such an order lowers it. All this is at 0 K, for perfectly ordered crystals, without zero-point energy, spin–orbit coupling, a Hubbard U or long-range dispersion forces. VASP gives the energies, forces and stresses, and our own optimiser moves the atoms and the cell, with the stress corrected for the finite cutoff. In our tests 14 of 17 magnets with up to four atoms gave a result, for 4 to 38 core-hours each, and most larger ones hadn't after three hours on 16 CPUs. Its stress missed its energy's slope by enough to move the volumes of elemental H, Mn and Fe by 4 to 5%, and its forces on Zr were noisy by up to 0.08 eV/Å. Two elements that it doesn't take here converged in it to energies that seem too low by over 0.1 eV per atom, and a compound could do the same.", "caveats": ["In our tests this functional took one or more elements, which it isn't run on, to energies that seem too low by over 0.1 eV per atom. A compound could do the same."]}, "values": {"volume_Å3_per_atom": 16.45, "density_g_per_cm3": 4.39, "formation_energy_eV_per_atom": -0.712, "band_gap_eV": 1.0, "least_direct_gap_eV": 1.44, "magnetic_order": "antiferromagnetic", "net_spin_moment_μB_per_formula_unit": 0.0, "largest_atomic_spin_moment_μB": 4.12}, "structure": {"cell": {"a": 5.086}, "sites": [["Mn", "4a", 0, 0, 0], ["S", "4b", 0.5, 0.5, 0.5]], "relaxed_in": "OFR2", "starting_structure": "a measured one from the Crystallography Open Database", "before_relaxation": {"space_group": "Fm-3m", "cell": {"a": 5.224}, "sites": [["Mn", "4a", 0, 0, 0], ["S", "4b", 0.5, 0.5, 0.5]]}}, "measured": ["Measured at an unlisted temperature: a = 5.224 Å (Wyckoff, Crystal Structures, volume 1, 1963; COD 9008675). The relaxed volume is 7.7% smaller."], "notes_on_the_results": {"notes": ["Relaxed MnS: space group Fm-3m, 2 atoms in the primitive cell, 16.45 Å³ per atom, 4.39 g/cm³", "Neighbours: Mn has 6 S at 2.54 Å [MnS₆ octahedron]. S has 6 Mn at 2.54 Å. The shortest Mn–Mn distance is 3.60 Å.", "DFT ends in this structure both from the starting structure and from a learned potential's guess.", "Formation energy: −0.712 eV per atom, from antiferromagnetic γ-Mn (space group I4/mmm, not its usual form) and orthorhombic S₈ (space group Fddd).", "Magnetism: antiferromagnetic, with no net moment. Spins are opposed in half of the Mn–Mn pairs at 3.60 Å and in all at 5.09 Å. The spins form alternating (111) layers, 2.9 Å apart. The pairs that S bridges at over 140° are Mn–S–Mn at 5.09 Å (180°), all opposed. The moments within atomic spheres, whose radii are about 0.4 of each atom's shortest bond and so grow with it, are Mn ±4.12 μB.", "This is the lowest state found from five collinear starts. On the structure relaxed from parallel spins, rougher runs with fewer k-points give the states these energies in meV per Mn, by the share of Mn–Mn pairs that are opposed: this order (half at 3.62 Å and all at 5.11 Å), −159; 2/3 at 3.62 Å and 1/3 at 5.11 Å, −90; 1/4 at 3.62 Å and half at 5.11 Å, −89; 2/3 at 3.62 Å and none at 5.11 Å, −39; parallel, 0. With each relaxed and with the full k-points, this state lies 161 meV per Mn below parallel spins. In the list, the states at −39 and 0 are metals.", "This order strains the crystal by up to 0.5%, which is averaged out in the structure above.", "Band gap (OFR2): 1.00 eV, indirect. The least direct gap is 1.44 eV. That is in the zone of the magnetic cell, which is twice as large as the crystal's primitive cell and folds its bands."]}, "run_times": {"this_calculation": ["VASP, OFR2 single point, 9 runs (spin-polarised): from 35 s (2 atoms, 6×6×6 k-mesh, light settings) to 8.7 min (4 atoms, 320 k-points) on 4 vCPUs, summing to 22 min.", "VASP, OFR2 single point (8 atoms, 432 k-points, spin-polarised, light settings): 3.4 min on 16 vCPUs (AMD EPYC).", "The learned potential PET-OMat, finite-difference Hessian to precondition DFT's relaxation, 4 runs: from 6 s (2 atoms) to 10 s (4 atoms) on 4 vCPUs, summing to 29 s.", "VASP, OFR2 relaxation, 3 runs (spin-polarised): from 9.3 min (4 atoms, 64 k-points, 3 steps) to 17 min (2 atoms, 12×12×12 k-mesh, 9 steps) on 4 vCPUs, summing to 39 min.", "VASP, OFR2 relaxation (2 atoms, 15×15×15 k-mesh, spin-polarised, 5 steps): 12 min on 16 vCPUs (AMD EPYC).", "VASP, OFR2 single point with band energies (4 atoms, 320 k-points, bands at 124 k-points, spin-polarised): 3.4 min on 16 vCPUs (AMD EPYC).", "Together these used 9.2 vCPU-hours."]}}